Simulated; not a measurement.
{"formula": "Cs3Fe2Br9", "space_group": "P6_3/mmc", "property": "orbital make-up of the electronic states", "method": {"name": "r²SCAN+U+rVV10 (U = 2.5 eV on Fe), with Löwdin's projections of the states", "program": "our DFT code", "known_error": "In our tests on eleven compounds of Cr to Ni, VASP's U, which acts on other orbitals than our DFT code's, gave the d states 1 to 9 points more of the valence edge, in one made the lowest empty state another band's, and moved the d states' centre up by up to 0.4 eV and the anion's p down by up to 0.6 in the five where those were compared, while another choice of orbitals often changes a share by 10 to 60% of itself."}, "notes": ["Our DFT code projects the states on free atoms' orbitals, made orthogonal by Löwdin's method, and our own script averages over energy, so counts and shares are approximate.", "A shell's centre is the mean energy of the middle 80% of its filled states, over all its element's atoms, and its marks are the means around their 10% and 90% points. Its count includes its share of the bonds, so a formally empty shell has one too.", "Energies are from the valence-band top, and states are counted down to −12 eV, or −17 for Cs 5p and Br 4p. A shell may have gaps between its marks, so its centre is a mean and needn't be a level. Weight in a distant band can pull a mark far out, and the centre too.", "The U lowers the filled states of the shell that it acts on and raises the empty ones, so these figures depend on its size.", "The shares of the highest filled and the lowest empty state are means over any states that are degenerate with them. Those within 0.3 eV can differ, since a flatter band nearby can outweigh that state.", "The rest of the states lies in shells that aren't named, such as most elements' outer s, or in no orbital, as between the atoms. Most metals' empty p shells aren't projected on, so their neighbours' counts and shares take in part of that weight.", "The empty d shell of Cs isn't projected on, so the other atoms' shares take in part of that weight.", "These states are calculated without spin–orbit coupling, which would split Br 4p and Cs 5p.", "The remaining notes are on the crystal's structure and ground state.", "In our tests on five chlorides and bromides, the gap in r²SCAN with a U was up to 1.5 eV too narrow.", "r²SCAN+U+rVV10 can choose the wrong magnetic order, or give one to a crystal that really has none."], "values": {"filled_shells": {"Cs 5p": {"electrons_per_atom": 6.0, "centre_eV": -6.58, "lower_mark_eV": -6.7, "upper_mark_eV": -6.4}, "Fe 3d": {"electrons_per_atom": 5.9, "centre_eV": -5.74, "lower_mark_eV": -6.5, "upper_mark_eV": -1.8}, "Br 4p": {"electrons_per_atom": 5.6, "centre_eV": -1.43, "lower_mark_eV": -3.2, "upper_mark_eV": -0.3}}, "shares_within_0.3_eV_of_the_valence_band_top_percent": {"Br 4p": 97, "Fe 3d": 3, "the rest": 1}, "shares_within_0.3_eV_of_the_conduction_band_bottom_percent": {"Fe 3d": 74, "Br 4p": 24, "the rest": 2}, "shares_of_the_highest_filled_state_percent": {"Br 4p": 97, "Fe 3d": 2}, "shares_of_the_lowest_empty_state_percent": {"Fe 3d": 65, "Br 4p": 32, "the rest": 3}}, "structure": {"cell": {"a": 7.524, "c": 18.628}, "sites": [["Cs", "2b", 0, 0, 0.25], ["Cs", "4f", "1/3", "2/3", 0.0802], ["Fe", "4f", "1/3", "2/3", 0.6548], ["Br", "6h", 0.5113, 0.0226, 0.25], ["Br", "12k", 0.1715, 0.343, 0.5875]], "relaxed_in": "r²SCAN+U+rVV10 (U = 2.5 eV on Fe)", "starting_structure": "a measured one from the Crystallography Open Database"}, "ground_state": {"method": "r²SCAN+U+rVV10", "program": "our DFT code", "energy_above_hull_meV_per_atom": 0, "magnetic_order": "antiferromagnetic"}, "notes_on_the_results": {"notes": ["The highest energy at which Cs 5p holds most of the states is −6.46 eV, with no empty range between that and the next filled states."]}, "run_times": {"this_property": ["Our DFT code, r²SCAN+U+rVV10 single point with density of states (56 atoms, 36 k-points, 120-point k-mesh for the density of states, spin-polarised): 8.7 min on 16 vCPUs (AMD EPYC)."]}}